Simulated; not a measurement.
{"formula": "C20H28Cd3N2O20", "space_group": "P-1", "property": "relaxed structure and formation energy", "method": {"name": "r²SCAN+rVV10", "program": "dft", "known_error": "On molecular and organic crystals with hydrogen in our tests, none with a Hubbard U, it put 14 formation energies 0.1 eV per atom below their measured enthalpies, and made volumes 5% too small, on average. Its competing phases and elements may have used any of our builds. Put on one zero, their energies agreed within 0.13 meV per atom in nine of ten, but about one magnetic run in fifty ended in another state."}, "notes": ["The hull is built from a list of measured and predicted phases of these elements, in the same method. Most of those were relaxed by a learned potential and then loosely by DFT, which in a few left the potential's cell as it was.", "The formation energy leaves out zero-point energy, which matters with so much hydrogen, and in our tests those of compounds rich in N–H bonds lay 0.06 to 0.19 eV per atom below their measured enthalpies.", "An organic compound can lie far above the hull and still keep, since its bonds change only over high barriers.", "The groups are judged by their atoms' distances, and leave out bonds to metals.", "A label such as H1 counts that element's sites, in the structure's order.", "The formation energy is relative to N₂ molecules, H₂ molecules, hcp Cd, graphite and O₂ molecules.", "Our list of phases has no other structure of this formula, so none was compared.", "The gap in r²SCAN+rVV10 is typically 20 to 30% too narrow, by our tests."], "values": {"formation_energy_eV_per_atom": -0.736, "energy_above_hull_meV_per_atom": 108, "cohesive_energy_eV_per_atom": 4.71, "band_gap_eV": 3.24, "gap_is_direct": false, "least_direct_gap_eV": 3.29, "density_g_per_cm3": 2.38, "volume_Å3_per_atom": 9.11, "magnetic_order": "none", "covalent_groups_of_non_metals_per_formula_unit": {"C10H6NO6": 2, "H2O": 8}, "dimensions_of_bonding": 3, "is_polar": false, "nearest_neighbours_Å": {"H–O": 0.97, "N–H": 1.02, "H–C": 1.08, "C–O": 1.25, "C–C": 1.39, "Cd–O": 2.21}, "neighbours": {"N": "1 H at 1.02 Å, 2 C at 1.42 and 1.47 Å (C–N–C 117°) and 1 Cd at 2.42 Å", "H1, H3, H6 and H9": "1 O at 0.98 to 1.01 Å, facing 1 O at 1.58 to 1.71 Å (O–H···O 167 to 177°)", "H2, H4, H5 and H11": "1 O at 0.97 to 0.98 Å, facing 1 O at 1.78 to 1.97 Å (O–H···O 139 to 177°)", "H7, H8, H10, H12 and H14": "1 C at 1.08 to 1.09 Å", "H13": "1 N at 1.02 Å, facing 1 O at 2.12 Å (N–H···O 113°)", "Cd1": "6 O (2 at 2.21, 2 at 2.28 and 2 at 2.32 Å) [CdO₆ octahedron, angles 81 to 99°]", "Cd2": "6 O at 2.28 to 2.52 Å and 1 N at 2.42 Å [distorted CdO₆N pentagonal bipyramid]", "C1, C4 and C8": "2 O at 1.25 to 1.28 Å (120 to 125° apart) and 1 C at 1.49 to 1.51 Å", "C2 and C9": "3 C at 1.39 to 1.50 Å", "C3, C5 and C10": "1 H at 1.08 Å and 2 C at 1.39 to 1.40 Å (C–C–C 119 to 121°)", "C6": "2 H at 1.09 Å (107° apart), 1 N at 1.47 Å and 1 C at 1.51 Å (N–C–C 111°)", "C7": "2 C at 1.39 Å and 1 N at 1.42 Å", "O1, O5, O6 and O10": "1 C at 1.25 to 1.27 Å and 1 Cd at 2.21 to 2.43 Å (C–O–Cd 92 to 153°)", "O2 and O7": "2 H at 0.97 to 0.98 Å (105 to 109° apart)", "O3 and O4": "2 H at 0.98 to 1.01 Å (102 to 109° apart) and 1 Cd at 2.28 Å", "O8": "1 C at 1.28 Å and 2 Cd at 2.32 and 2.39 Å", "O9": "1 C at 1.25 Å and 1 Cd at 2.52 Å (C–O–Cd 87°)"}, "shortest_distances_of_other_pairs_Å": {"Cd–C": 2.76}, "lowest_mixture_of_other_formulas": [{"formula": "H2O", "space_group": "R-3", "share_of_atoms": 0.329, "formation_energy_eV_per_atom": -1.067, "structure_is_from": "the Materials Project"}, {"formula": "(NH4)2CO3·H2O", "space_group": "Pnma", "share_of_atoms": 0.233, "formation_energy_eV_per_atom": -0.855, "structure_is_from": "OQMD"}, {"formula": "C", "share_of_atoms": 0.233}, {"formula": "CdCO3", "space_group": "R-3c", "share_of_atoms": 0.137, "formation_energy_eV_per_atom": -1.547, "structure_is_from": "the Materials Project"}, {"formula": "Cd(OH)2", "space_group": "Cm", "share_of_atoms": 0.069, "formation_energy_eV_per_atom": -1.19, "structure_is_from": "the Materials Project"}], "energy_above_that_mixture_meV_per_atom": 108}, "structure": {"cell": {"a": 7.594, "b": 8.838, "c": 11.295, "alpha": 67.97, "beta": 77.44, "gamma": 72.35}, "sites": [["N", "2i", 0.439, 0.4145, 0.7488], ["H", "2i", 0.0286, 0.7112, 0.4455], ["H", "2i", 0.0225, 0.6746, 0.7032], ["H", "2i", 0.0426, 0.9261, 0.2571], ["H", "2i", 0.0536, 0.1093, 0.1895], ["H", "2i", 0.0469, 0.134, 0.3698], ["H", "2i", 0.1406, 0.1245, 0.5542], ["H", "2i", 0.2065, 0.6055, 0.8771], ["H", "2i", 0.2687, 0.654, 0.2485], ["H", "2i", 0.3451, 0.9789, 0.4125], ["H", "2i", 0.3177, 0.2655, 0.2551], ["H", "2i", 0.2198, 0.8827, 0.532], ["H", "2i", 0.3477, 0.759, 0.3239], ["H", "2i", 0.392, 0.5408, 0.7033], ["H", "2i", 0.3855, 0.8652, 0.0761], ["Cd", "1a", 0, 0, 0], ["Cd", "2i", 0.2366, 0.3023, 0.683], ["C", "2i", 0.1031, 0.5755, 0.1206], ["C", "2i", 0.2442, 0.4462, 0.0711], ["C", "2i", 0.2809, 0.4857, 0.9381], ["C", "2i", 0.3314, 0.5082, 0.4381], ["C", "2i", 0.342, 0.2953, 0.1516], ["C", "2i", 0.3707, 0.6386, 0.3099], ["C", "2i", 0.4122, 0.3742, 0.8841], ["C", "2i", 0.4152, 0.9771, 0.8206], ["C", "2i", 0.4779, 0.1857, 0.0971], ["C", "2i", 0.4881, 0.776, 0.0361], ["O", "2i", 0.0214, 0.5292, 0.2344], ["O", "2i", 0.0508, 0.7838, 0.6817], ["O", "2i", 0.065, 0.1941, 0.6073], ["O", "2i", 0.0975, 0.9998, 0.177], ["O", "2i", 0.0762, 0.7236, 0.0445], ["O", "2i", 0.184, 0.5516, 0.5088], ["O", "2i", 0.2262, 0.9919, 0.4679], ["O", "2i", 0.2698, 0.0593, 0.8717], ["O", "2i", 0.4401, 0.3657, 0.4707], ["O", "2i", 0.4697, 0.0378, 0.7031]], "relaxed_in": "r²SCAN+rVV10", "before_relaxation": {"source": "a measured one from the Crystallography Open Database", "space_group": "P-1", "cell": {"a": 7.778, "b": 8.972, "c": 11.485, "alpha": 67.35, "beta": 75.85, "gamma": 70.5}, "sites": [["N", "2i", 0.4355, 0.4138, 0.7477], ["H", "2i", 0.022, 0.711, 0.439], ["H", "2i", 0.024, 0.674, 0.704], ["H", "2i", 0.037, 0.918, 0.252], ["H", "2i", 0.04, 0.108, 0.187], ["H", "2i", 0.057, 0.159, 0.362], ["H", "2i", 0.157, 0.122, 0.566], ["H", "2i", 0.2178, 0.5883, 0.8858], ["H", "2i", 0.289, 0.6477, 0.2554], ["H", "2i", 0.31, 0.984, 0.392], ["H", "2i", 0.3183, 0.267, 0.2367], ["H", "2i", 0.323, 0.942, 0.531], ["H", "2i", 0.3479, 0.7427, 0.3223], ["H", "2i", 0.397, 0.5362, 0.712], ["H", "2i", 0.4011, 0.8535, 0.0748], ["Cd", "1a", 0, 0, 0], ["Cd", "2i", 0.2411, 0.3046, 0.685], ["C", "2i", 0.107, 0.5781, 0.1207], ["C", "2i", 0.2462, 0.4468, 0.0695], ["C", "2i", 0.2814, 0.4858, 0.9378], ["C", "2i", 0.3351, 0.5054, 0.4398], ["C", "2i", 0.343, 0.2945, 0.1486], ["C", "2i", 0.3719, 0.6353, 0.3114], ["C", "2i", 0.4107, 0.3727, 0.8836], ["C", "2i", 0.415, 0.9801, 0.8257], ["C", "2i", 0.478, 0.1841, 0.0928], ["C", "2i", 0.4894, 0.7782, 0.0388], ["O", "2i", 0.0181, 0.5326, 0.2302], ["O", "2i", 0.0493, 0.7815, 0.6848], ["O", "2i", 0.0761, 0.2022, 0.6078], ["O", "2i", 0.0858, 0.9983, 0.1764], ["O", "2i", 0.0924, 0.7261, 0.0481], ["O", "2i", 0.1873, 0.5492, 0.5095], ["O", "2i", 0.2323, 0.989, 0.4739], ["O", "2i", 0.2656, 0.0603, 0.8748], ["O", "2i", 0.446, 0.365, 0.4724], ["O", "2i", 0.4757, 0.0427, 0.711]]}}, "measured": ["The calculation began from the structure of COD 7244152 (Rixson et al., CrystEngComm, 2022, doi:10.1039/D1CE01284C)."], "notes_on_the_results": {"notes": ["DFT reaches this structure both by itself and after a learned potential has taken the relaxation's first steps. No distortion of lower symmetry was looked for, except any that an order of spins or orbitals brings, so the crystal may be unstable against one.", "Through its 6 O, Cd1 shares corners with 2 Cd (Cd–O–Cd 117°). Through its 1 N and 6 O, Cd2 shares a corner with 1 Cd. That count leaves out C.", "No moments survive from a start with parallel spins.", "The band gap is indirect, from the zone-boundary point k = (0.5, 0.5, 0.5) to the zone-boundary point k = (0.5, 0, 0). The least direct gap lies at a point near k = (−0.37, 0.22, 0.35). Here k is in the reciprocal axes of the conventional cell."]}, "run_times": {"relaxation_and_ground_state": ["The learned potential PET-MAD, first guess at the structure, which DFT may not use (73 atoms): 53 s on 4 vCPUs (AMD EPYC).", "r²SCAN+rVV10 single point, 2 runs (73 atoms, 18 k-points, spin-polarised): 18 to 22 s each on 16 vCPUs (AMD EPYC).", "r²SCAN+rVV10 relaxation, 4 runs (73 atoms): from 19 s (60 k-points, 2 steps) to 45 s (18 k-points, 12 steps) on 16 vCPUs (AMD EPYC), summing to 2.0 min.", "r²SCAN+rVV10 single point with band energies, 2 runs (73 atoms, 18 k-points): 33 s (bands at 74 k-points) and 46 s (bands at 96 k-points) on 16 vCPUs (AMD EPYC).", "Together these used 67 vCPU-minutes."]}}